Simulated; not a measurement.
{"formula": "Mo5Cr", "space_group": "Cmmm", "property": "Bader charges", "method": {"name": "r²SCAN, with Bader's analysis of the density", "program": "our DFT code", "known_error": "In our tests on over 100 crystals, our DFT code's and VASP's mean charges of an element differed by 0.01 e in the median, and by about 0.3 e at most, in perchlorates, where our DFT code's match a calculation with all the electrons."}, "notes": ["Sites are numbered by element in the order of the structure's list, and are given only where an element's atoms differ by 0.05 e or more.", "A Bader charge is not an oxidation state: in a salt it's usually smaller, and in an alloy it also counts how the atoms share the space.", "Our own script averages the atoms' charges, and gives any maximum of the density on a bond between two like atoms of a non-metal or metalloid to those atoms.", "Electrons between the atoms, as in an electride, count as an atom's unless the density has a maximum there.", "The remaining notes are on the crystal's structure and ground state.", "r²SCAN puts the magnetic metals Cr, Fe and Co too low in energy beside many of their compounds, so one that has been made can seem unstable, most of all where that element is among its competing phases.", "r²SCAN can give a metal moments that are too large, or that the real one lacks, and can choose the wrong order."], "structure": {"cell": {"a": 4.4, "b": 13.176, "c": 3.117}, "sites": [["Mo", "2a", 0, 0, 0], ["Mo", "4i", 0, 0.3357, 0], ["Mo", "4j", 0, 0.1648, 0.5], ["Cr", "2c", 0.5, 0, 0.5]], "relaxed_in": "r²SCAN", "starting_structure": "a calculated one from the Alexandria database"}, "values": {"mean_charges_e": {"Mo": -0.05, "Cr": 0.25}, "charges_of_unlike_sites_e": {"Mo1": -0.09, "Mo2": -0.05, "Mo3": -0.04}, "mean_basin_volumes_Å3": {"Mo": 15.7, "Cr": 11.9}}, "ground_state": {"method": "r²SCAN", "program": "our DFT code", "energy_above_hull_meV_per_atom": 85, "magnetic_order": "ferromagnetic"}, "run_times": {"this_property": ["Our DFT code, r²SCAN single point with Bader charges (6 atoms, 960 k-points, spin-polarised): 1.9 min on 4 vCPUs (AMD EPYC)."]}}